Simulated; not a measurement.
{"formula": "Ca2MnGaS5", "space_group": "Cmc2_1", "property": "Bader charges", "method": {"name": "r²SCAN, with Bader's analysis of the density", "program": "our DFT code", "known_error": "In our tests on over 100 crystals, our DFT code's and VASP's mean charges of an element differed by 0.01 e in the median, and by about 0.3 e at most, in perchlorates, where our DFT code's match a calculation with all the electrons."}, "notes": ["Sites are numbered by element in the order of the structure's list, and are given only where an element's atoms differ by 0.05 e or more.", "A Bader charge is not an oxidation state: in a salt it's usually smaller, and in an alloy it also counts how the atoms share the space.", "Our own script averages the atoms' charges, and gives any maximum of the density on a bond between two like atoms of a non-metal or metalloid to those atoms.", "The remaining notes are on the crystal's structure and ground state.", "r²SCAN can choose the wrong magnetic order, or give one to a crystal that really has none."], "caution": "The crystal's structure or ground state is in some doubt; see the notes after the results.", "structure": {"cell": {"a": 3.682, "b": 17.258, "c": 11.84}, "sites": [["Ca", "4a", 0, 0.1012, 0], ["Ca", "4a", 0, 0.1214, 0.3445], ["Mn", "4a", 0, 0.2275, 0.6116], ["Ga", "4a", 0, 0.4301, 0.2042], ["S", "4a", 0, 0.054, 0.5923], ["S", "4a", 0, 0.2713, 0.977], ["S", "4a", 0, 0.2986, 0.2399], ["S", "4a", 0, 0.365, 0.6639], ["S", "4a", 0, 0.4891, 0.3711]], "relaxed_in": "r²SCAN", "starting_structure": "a calculated one from the Alexandria database"}, "values": {"mean_charges_e": {"Ca": 1.54, "Mn": 1.32, "Ga": 1.32, "S": -1.14}, "charges_of_unlike_sites_e": {"S1": -1.06, "S2": -1.12, "S3": -0.95, "S4": -1.36, "S5": -1.23}, "mean_basin_volumes_Å3": {"Ca": 13.7, "Mn": 10.8, "Ga": 11.8, "S": 27.6}}, "ground_state": {"method": "r²SCAN", "program": "our DFT code", "energy_above_hull_meV_per_atom": 70, "magnetic_order": "antiferromagnetic"}, "notes_on_the_results": {"notes": ["The remaining notes are on the crystal's structure and ground state.", "Calculated moments can open a gap as narrow as this crystal's in one that is really a metal, as r²SCAN's do in TaSe₂, though a real gap may also be wider."]}, "run_times": {"this_property": ["Our DFT code, r²SCAN single point with Bader charges (36 atoms, 120 k-points, spin-polarised): 2.2 min on 16 vCPUs (AMD EPYC)."]}}